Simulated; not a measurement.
{"series": "Ions by the loss of F from ReOₙF, in the gas", "what_changes": "the number of O ligands, n", "about": "These values are gathered from the members' own records, and the series may have further members that aren't given here. A pair of members is compared in the methods that have both. The methods disagree on it if two put it in opposite orders, each by more than any stated margin, and it's otherwise too close to tell if one is within that margin. Signs are counted likewise. A percentage is null where the mean size is within the margin. Agreement between methods doesn't show that they're right.", "quantities": [{"quantity": "the threshold at 0 K of dissociative attachment, with the electron on what is lost, in eV", "methods_and_checks": ["A threshold is the least energy that an electron has to bring for the parts at rest, with no barrier or resonance calculated, and a negative one means that the step gives out energy. Single points in PySCF, in a triple-zeta basis with diffuse functions (quadruple zeta for CCSD(T)), on ωB97X-D3(BJ) structures, with a shared spin–orbit shift and, unless the value is vertical, zero-point energy. A member may never have been made. Each ion has the lowest form that any start reached. Other isomers weren't searched for, and may lie lower. Thresholds of attachment aren't checked against measurements."], "members": [{"member": "e⁻ + ReF → Re + F⁻", "note": "The methods disagree on the spin of ReF: the septet is lower in r²SCAN-D4, by up to 0.07 eV. The relaxed ReF is taken as the quintet in every method. The spin–orbit shift, which is only rough for a transition metal's ions, is 0.34 eV for this value.", "ωB97M-V": 1.15, "PBE0-D3(BJ)": 1.25, "r²SCAN-D4": 1.45, "B2GP-PLYP-D3(BJ)": 1.06, "CCSD(T)": 0.96}, {"member": "e⁻ + ReOF → ReO + F⁻", "note": "The methods disagree on the spin of ReO: the doublet is lower in r²SCAN-D4, by up to 0.04 eV. The relaxed ReO is taken as the quartet in every method. The methods disagree on the spin of ReO: the sextet is lower in PBE0-D3(BJ) and r²SCAN-D4, by up to 0.15 eV. The relaxed ReO is taken as the quartet in every method. Its own record has more doubts."}, {"member": "e⁻ + ReO2F → ReO2 + F⁻", "ωB97M-V": 2.73, "PBE0-D3(BJ)": 2.62, "r²SCAN-D4": 2.78, "B2GP-PLYP-D3(BJ)": 2.79, "CCSD(T)": 2.69}, {"member": "e⁻ + ReO3F → ReO3 + F⁻", "ωB97M-V": 2.01, "PBE0-D3(BJ)": 2.16, "r²SCAN-D4": 2.36, "B2GP-PLYP-D3(BJ)": 2.18, "CCSD(T)": 2.04}]}, {"quantity": "the threshold at 0 K of dissociative ionisation, in eV", "methods_and_checks": ["A threshold is the least energy that an electron has to bring for the parts at rest, with no barrier or resonance calculated, and a negative one means that the step gives out energy. Single points in PySCF, in a triple-zeta basis with diffuse functions (quadruple zeta for CCSD(T)), on ωB97X-D3(BJ) structures, with a shared spin–orbit shift and, unless the value is vertical, zero-point energy. A member may never have been made. Each ion has the lowest form that any start reached. Other isomers weren't searched for, and may lie lower. The check that follows covers only the members that are marked as within it. On 16 measured thresholds of dissociative ionisation (of halomethanes, three hydrides and three carbonyls), ωB97M-V is off by a mean of 0.25 eV (2.1%), which passes the limit of 3% that was set beforehand, as do its trends."], "members": [{"member": "e⁻ + ReF → Re⁺ + F + 2 e⁻", "note": "The methods disagree on the spin of ReF: the septet is lower in r²SCAN-D4, by up to 0.07 eV. The relaxed ReF is taken as the quintet in every method. ωB97M-V is 0.42 eV from CCSD(T) for this value, so the main value is unsure. Its own record has more doubts.", "ωB97M-V": 12.45, "PBE0-D3(BJ)": 11.97, "r²SCAN-D4": 12.09, "B2GP-PLYP-D3(BJ)": 12.26, "CCSD(T)": 12.02}, {"member": "e⁻ + ReOF → ReO⁺ + F + 2 e⁻", "note": "The methods disagree on the spin of ReO⁺: the triplet is lower in B2GP-PLYP-D3(BJ), by up to 0.37 eV. The relaxed ReO⁺ is taken as the quintet in every method. The methods disagree on the spin of ReO⁺: the singlet is lower in B2GP-PLYP-D3(BJ), by up to 0.14 eV. The relaxed ReO⁺ is taken as the quintet in every method.", "ωB97M-V": 14.51, "PBE0-D3(BJ)": 14.19, "r²SCAN-D4": 14.43, "B2GP-PLYP-D3(BJ)": 14.65, "CCSD(T)": 14.27}, {"member": "e⁻ + ReO2F → ReO2⁺ + F + 2 e⁻", "note": "The singlet of ReO2⁺ lies too close to its triplet to be sure of its spin.", "ωB97M-V": 15.4, "PBE0-D3(BJ)": 15.14, "r²SCAN-D4": 15.24, "B2GP-PLYP-D3(BJ)": 15.1, "CCSD(T)": 15.22}, {"member": "e⁻ + ReO3F → ReO3⁺ + F + 2 e⁻", "ωB97M-V": 16.1, "PBE0-D3(BJ)": 15.98, "r²SCAN-D4": 16.11, "B2GP-PLYP-D3(BJ)": 15.74, "CCSD(T)": 15.79}], "agreement": {"margin": 0.05, "all methods": {"on_each_member's_sign": {"agree": 4, "disagree": 0}, "on_each_pair's_order": {"agree": 6, "disagree": 0}}, "PBE0-D3(BJ) against ωB97M-V": {"on_each_member's_sign": {"agree": 4, "disagree": 0}, "on_each_pair's_order": {"agree": 6, "disagree": 0}, "mean_difference": -0.295, "mean_absolute_difference_as_percent_of_the_mean_size": 2.0, "mean_absolute_difference_in_changes_between_members_as_percent_of_their_mean_size": 9.6}, "r²SCAN-D4 against ωB97M-V": {"on_each_member's_sign": {"agree": 4, "disagree": 0}, "on_each_pair's_order": {"agree": 6, "disagree": 0}, "mean_difference": -0.148, "mean_absolute_difference_as_percent_of_the_mean_size": 1.0, "mean_absolute_difference_in_changes_between_members_as_percent_of_their_mean_size": 10.1}, "B2GP-PLYP-D3(BJ) against ωB97M-V": {"on_each_member's_sign": {"agree": 4, "disagree": 0}, "on_each_pair's_order": {"agree": 6, "disagree": 0}, "mean_difference": -0.178, "mean_absolute_difference_as_percent_of_the_mean_size": 1.7, "mean_absolute_difference_in_changes_between_members_as_percent_of_their_mean_size": 13.6}, "CCSD(T) against ωB97M-V": {"on_each_member's_sign": {"agree": 4, "disagree": 0}, "on_each_pair's_order": {"agree": 6, "disagree": 0}, "mean_difference": -0.29, "mean_absolute_difference_as_percent_of_the_mean_size": 2.0, "mean_absolute_difference_in_changes_between_members_as_percent_of_their_mean_size": 6.9}}}, {"quantity": "the threshold at 0 K of dissociative attachment, with the electron on what remains, in eV", "methods_and_checks": ["A threshold is the least energy that an electron has to bring for the parts at rest, with no barrier or resonance calculated, and a negative one means that the step gives out energy. Single points in PySCF, in a triple-zeta basis with diffuse functions (quadruple zeta for CCSD(T)), on ωB97X-D3(BJ) structures, with a shared spin–orbit shift and, unless the value is vertical, zero-point energy. A member may never have been made. Each ion has the lowest form that any start reached. Other isomers weren't searched for, and may lie lower. Thresholds of attachment aren't checked against measurements."], "members": [{"member": "e⁻ + ReOF → ReO⁻ + F", "ωB97M-V": 4.28, "PBE0-D3(BJ)": 4.28, "r²SCAN-D4": 4.6, "B2GP-PLYP-D3(BJ)": 4.41, "CCSD(T)": 4.25}, {"member": "e⁻ + ReO2F → ReO2⁻ + F", "ωB97M-V": 3.45, "PBE0-D3(BJ)": 3.48, "r²SCAN-D4": 3.79, "B2GP-PLYP-D3(BJ)": 3.7, "CCSD(T)": 3.57}, {"member": "e⁻ + ReO3F → ReO3⁻ + F", "ωB97M-V": 1.73, "PBE0-D3(BJ)": 1.99, "r²SCAN-D4": 2.41, "B2GP-PLYP-D3(BJ)": 2.15, "CCSD(T)": 1.89}], "agreement": {"margin": 0.05, "all methods": {"on_each_member's_sign": {"agree": 3, "disagree": 0}, "on_each_pair's_order": {"agree": 3, "disagree": 0}}, "PBE0-D3(BJ) against ωB97M-V": {"on_each_member's_sign": {"agree": 3, "disagree": 0}, "on_each_pair's_order": {"agree": 3, "disagree": 0}, "mean_difference": 0.0967, "mean_absolute_difference_as_percent_of_the_mean_size": 3.1, "mean_absolute_difference_in_changes_between_members_as_percent_of_their_mean_size": 10.2}, "r²SCAN-D4 against ωB97M-V": {"on_each_member's_sign": {"agree": 3, "disagree": 0}, "on_each_pair's_order": {"agree": 3, "disagree": 0}, "mean_difference": 0.447, "mean_absolute_difference_as_percent_of_the_mean_size": 14.2, "mean_absolute_difference_in_changes_between_members_as_percent_of_their_mean_size": 14.1}, "B2GP-PLYP-D3(BJ) against ωB97M-V": {"on_each_member's_sign": {"agree": 3, "disagree": 0}, "on_each_pair's_order": {"agree": 3, "disagree": 0}, "mean_difference": 0.267, "mean_absolute_difference_as_percent_of_the_mean_size": 8.5, "mean_absolute_difference_in_changes_between_members_as_percent_of_their_mean_size": 11.4}, "CCSD(T) against ωB97M-V": {"on_each_member's_sign": {"agree": 3, "disagree": 0}, "on_each_pair's_order": {"agree": 3, "disagree": 0}, "mean_difference": 0.0833, "mean_absolute_difference_as_percent_of_the_mean_size": 3.3, "mean_absolute_difference_in_changes_between_members_as_percent_of_their_mean_size": 7.5}}}]}